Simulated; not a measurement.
{"material": "amorphous Si₅₈Li₂₂B₂₀ oxide", "family": "silicate glasses and oxynitrides", "design": {"base": "Si", "second": "B", "second_percent": 20, "third": "Li", "third_percent": 22, "fourth": null, "fourth_percent": 0, "nitrogen": 0}, "nominal_atomic_percent": {"B": 7.78, "Li": 8.56, "O": 61.09, "Si": 22.57}, "method": "One cell of this glass, which learned potentials quenched from the melt and DFT then relaxed. One cell's values scatter about the glass's. Springs kept the hot anions from pairing. So fast a quench leaves more disorder than a real glass has, and the composition may really crystallise or unmix. VASP then calculated the cells in r²SCAN+rVV10 at one k-point, without spin. A cell counts as relaxed if no force is over 0.15 eV/Å. A learned potential proposes how the ions follow a strain or a field, and directions in which it slides are pinned. That can leave one cell's modulus a fifth too high. The moduli are Voigt's averages, an upper bound. Neighbours are counted within 1.32 times the cation's usual distance to its three nearest anions, and their means are over the cations. The mean bond length averages each kind of bond's median. The formation energy is from the elements' crystals and molecules, whose runs had their own cutoff and k-meshes, with no correction. The electrons' responses are plain r²SCAN's. The spectrum is of independent electrons on a finer mesh, with the empty bands raised by HSE06's shift. Tauc's line is fitted where α is 30,000 to 200,000 per cm, and no gap is given where it ends well below the cells' lowest transitions. The index is at 633 nm, from ε∞ in a finite field, with that spectrum's dispersion.", "check_against_measurements": {"summary": "Against measurements on dense films and bulk glasses of oxides and oxynitrides, this method's mean error, and its root-mean-square error in a change, were: density 1% low and 5% (45 cases); Young's modulus 18% low and 21% (29 cases); index 1% high and 3% (34 cases); dielectric constant κ 3% low and 37% (76 cases); Tauc gap 13% low and 23% (31 cases, and 1 with no value). Over amorphous materials of all sorts, they were 1% high and 2% for 50 bond lengths, and 1% high and 13% for 53 coordination numbers. No formation energy or thermal conductivity was compared.", "properties": {"density": {"bar": "met", "least_change_taken_as_resolved": "12%"}, "Young's modulus": {"bar": "missed, with an error in a change of 21% (23% among films), against a bar of 11% and 64% for predicting no change", "least_change_taken_as_resolved": "26%"}, "refractive index": {"bar": "missed, with an error in a change of 4.1% among films, against a bar of 3.5% and 19% for predicting no change", "least_change_taken_as_resolved": "7%"}, "dielectric constant κ": {"bar": "missed, with an error in a change of 37% (45% among films), against a bar of 15% and 90% for predicting no change", "least_change_taken_as_resolved": "57%"}, "Tauc gap": {"bar": "missed, with an error in a change of 23%, against a bar of 9% and 39% for predicting no change", "least_change_taken_as_resolved": "26%"}, "mean bond length": {"bar": "missed, with an error in a change of 2.7% among films, against a bar of 2% and 22% for predicting no change", "least_change_taken_as_resolved": "4%"}, "mean coordination number": {"bar": "missed, with an error in a change of 13% (15% among films), against a bar of 10% and 69% for predicting no change", "least_change_taken_as_resolved": "17%"}}}, "atoms_in_the_cell": {"B": 8, "Li": 8, "O": 60, "Si": 22}, "density_g_per_cm3": 2.199, "youngs_modulus_gpa": 50.3, "mean_coordination": 3.711, "mean_bond_length_angstrom": 1.658, "formation_energy_ev_per_atom": -2.806, "static_dielectric_constant": 4.66, "refractive_index": 1.49, "tauc_gap_ev": 7.431, "bulk_modulus_gpa": 33.708, "shear_modulus_gpa": 20.099, "electronic_dielectric_constant": 2.195, "hse06_gap_between_levels_at_gamma_ev": 5.952, "failures": [], "structure_from_the_learned_potential": {"cubic_cell_side_angstrom": 10.897, "positions_angstrom": {"B": [[3.329, 8.8, 5.037], [2.51, 7.208, 6.762], [3.902, 2.528, 10.672], [7.525, 8.661, 10.381], [5.236, 4.095, 8.171], [7.234, 6.247, 6.054], [3.666, 4.201, 3.548], [5.564, 1.803, 8.87]], "Li": [[2.336, 1.096, 9.777], [5.965, 8.572, 5.232], [3.944, 0.368, 5.169], [8.385, 2.427, 7.814], [6.184, 4.576, 10.172], [0.945, 0.682, 4.364], [10.146, 0.959, 10.375], [5.087, 6.714, 7.672]], "O": [[5.312, 5.276, 8.731], [0.222, 3.387, 3.514], [0.999, 1.819, 7.966], [6.693, 0.669, 4.3], [4.338, 3.696, 7.173], [8.699, 1.24, 9.286], [9.829, 8.245, 6.653], [10.799, 10.718, 6.676], [8.264, 1.661, 6.189], [9.072, 1.685, 3.58], [1.418, 7.825, 1.74], [4.409, 9.502, 4.777], [10.335, 5.804, 5.975], [0.515, 4.027, 9.295], [1.982, 10.384, 8.299], [1.719, 8.387, 10.086], [7.363, 9.946, 10.036], [6.218, 0.695, 8.423], [1.728, 5.79, 10.879], [2.676, 4.071, 2.612], [10.481, 9.387, 8.887], [1.677, 4.069, 6.86], [2.696, 10.134, 2.069], [3.356, 4.332, 4.849], [8.728, 5.326, 10.666], [0.841, 3.448, 0.939], [7.861, 5.212, 6.798], [3.339, 6.104, 6.769], [9.048, 3.781, 1.99], [10.415, 7.247, 0.072], [8.764, 9.835, 2.126], [10.02, 6.331, 8.517], [3.345, 1.505, 0.701], [2.356, 8.423, 4.095], [9.014, 10.365, 4.696], [4.302, 1.035, 3.152], [8.271, 10.1, 7.591], [2.819, 3.342, 10.13], [7.027, 8.295, 3.3], [6.329, 7.112, 6.433], [0.357, 9.893, 3.216], [6.427, 2.218, 2.18], [8.941, 4.01, 4.695], [0.88, 0.071, 10.569], [7.715, 6.26, 4.737], [6.159, 10.479, 1.961], [8.138, 7.718, 9.608], [1.271, 7.136, 7.297], [4.858, 3.393, 0.406], [9.965, 3.562, 7.189], [4.953, 4.182, 3.091], [6.737, 4.691, 1.221], [8.518, 6.32, 2.234], [9.591, 7.979, 3.816], [3.055, 8.362, 6.335], [2.199, 0.673, 5.796], [4.414, 1.697, 9.582], [6.11, 3.059, 8.613], [7.074, 8.29, 0.729], [1.774, 1.582, 2.755]], "Si": [[9.241, 4.617, 6.148], [1.354, 0.44, 7.109], [7.223, 9.278, 1.996], [1.717, 9.038, 2.756], [8.214, 7.17, 3.56], [1.533, 4.199, 10.548], [0.574, 3.372, 7.813], [5.92, 0.865, 2.913], [1.375, 3.143, 2.43], [1.041, 9.781, 9.534], [8.249, 0.934, 4.83], [7.689, 0.111, 8.824], [9.507, 3.221, 3.439], [9.673, 9.555, 3.467], [5.679, 3.586, 1.762], [1.13, 7.291, 0.232], [3.166, 4.517, 6.44], [10.592, 6.911, 7.114], [3.057, 0.8, 2.088], [8.315, 5.039, 1.311], [9.325, 6.668, 9.923], [9.806, 9.668, 7.421]]}}, "structure_relaxed_by_dft": {"cubic_cell_side_angstrom": 10.91, "positions_angstrom": {"B": [[3.339, 8.834, 5.057], [2.508, 7.214, 6.768], [3.901, 2.535, 10.681], [7.554, 8.675, 10.391], [5.247, 4.098, 8.182], [7.245, 6.256, 6.066], [3.676, 4.191, 3.554], [5.573, 1.8, 8.885]], "Li": [[2.353, 1.088, 9.785], [5.985, 8.583, 5.234], [3.974, 0.397, 5.208], [8.366, 2.46, 7.825], [6.171, 4.58, 10.201], [0.951, 0.676, 4.365], [10.153, 0.987, 10.41], [5.081, 6.739, 7.688]], "O": [[5.325, 5.283, 8.743], [0.221, 3.388, 3.521], [0.988, 1.817, 7.972], [6.701, 0.668, 4.297], [4.342, 3.7, 7.19], [8.715, 1.258, 9.284], [9.837, 8.249, 6.662], [10.819, 10.716, 6.675], [8.264, 1.668, 6.195], [9.077, 1.685, 3.586], [1.413, 7.829, 1.753], [4.424, 9.54, 4.81], [10.354, 5.812, 5.975], [0.514, 4.029, 9.306], [1.976, 10.402, 8.319], [1.706, 8.404, 10.108], [7.42, 9.967, 10.054], [6.227, 0.684, 8.451], [1.718, 5.802, 10.895], [2.677, 4.066, 2.624], [10.493, 9.4, 8.895], [1.683, 4.065, 6.872], [2.692, 10.145, 2.058], [3.368, 4.311, 4.858], [8.748, 5.326, 10.678], [0.838, 3.455, 0.942], [7.876, 5.212, 6.8], [3.334, 6.104, 6.759], [9.062, 3.779, 1.99], [10.417, 7.259, 0.075], [8.771, 9.85, 2.125], [10.035, 6.331, 8.526], [3.344, 1.503, 0.692], [2.361, 8.47, 4.11], [9.022, 10.378, 4.7], [4.305, 1.036, 3.144], [8.285, 10.117, 7.596], [2.821, 3.36, 10.148], [7.041, 8.302, 3.301], [6.338, 7.12, 6.448], [0.354, 9.912, 3.214], [6.436, 2.209, 2.174], [8.951, 4.022, 4.692], [0.875, 0.077, 10.594], [7.741, 6.278, 4.75], [6.159, 10.481, 1.959], [8.151, 7.721, 9.618], [1.272, 7.146, 7.312], [4.868, 3.389, 0.405], [9.985, 3.57, 7.185], [4.963, 4.174, 3.09], [6.75, 4.687, 1.223], [8.526, 6.32, 2.237], [9.607, 7.992, 3.812], [3.057, 8.368, 6.343], [2.206, 0.679, 5.806], [4.408, 1.707, 9.579], [6.122, 3.056, 8.623], [7.085, 8.303, 0.723], [1.774, 1.582, 2.753]], "Si": [[9.258, 4.625, 6.145], [1.354, 0.439, 7.12], [7.231, 9.285, 1.994], [1.717, 9.053, 2.761], [8.232, 7.176, 3.562], [1.528, 4.208, 10.563], [0.573, 3.374, 7.823], [5.923, 0.859, 2.91], [1.374, 3.145, 2.434], [1.032, 9.799, 9.556], [8.254, 0.934, 4.837], [7.711, 0.116, 8.833], [9.518, 3.221, 3.442], [9.683, 9.571, 3.468], [5.691, 3.581, 1.762], [1.121, 7.304, 0.241], [3.172, 4.513, 6.443], [10.607, 6.915, 7.123], [3.056, 0.799, 2.08], [8.328, 5.038, 1.311], [9.338, 6.668, 9.932], [9.819, 9.675, 7.426]]}}, "run_times": ["melt and quench on the learned potential PET-MAD-S 1.6 (with VASP's single points, to correct its pressure), 6 runs (97 to 100 atoms): 3,934 to 5,098 s each on 4 vCPUs (Intel Xeon).", "r²SCAN+rVV10 relaxation in VASP, 6 runs (97 to 100 atoms): 182 to 364 s each on 16 vCPUs (AMD EPYC).", "r²SCAN response to a field in VASP, 4 runs (98 to 100 atoms): 695 to 961 s each on 16 vCPUs (AMD EPYC, Intel Xeon).", "r²SCAN response to a field in VASP (again, by damped steps, as the Born charges had missed their sum rule), 2 runs (98 atoms): 816 to 888 s each on 16 vCPUs (AMD EPYC, Intel Xeon).", "r²SCAN+rVV10 force constants in VASP, 4 runs (98 to 100 atoms): 299 to 426 s each on 16 vCPUs (AMD EPYC, Intel Xeon).", "r²SCAN+rVV10 elastic constants in VASP, 6 runs (97 to 100 atoms): 494 to 653 s each on 16 vCPUs (AMD EPYC, Intel Xeon).", "HSE06 levels in VASP, 4 runs (98 to 100 atoms): 50 to 108 s each on 16 vCPUs (AMD EPYC, Intel Xeon).", "r²SCAN optical spectrum in VASP, 4 runs (98 to 100 atoms): 212 to 631 s each on 16 vCPUs (AMD EPYC, Intel Xeon)."]}